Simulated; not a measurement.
{"formula": "Rb4P2Se9", "space_group": "C2/c", "property": "effective masses", "method": {"name": "r²SCAN+rVV10 without spin–orbit coupling or phonons, as the bare bands' conductivity masses, averaged over each edge's carriers at 300 K", "program": "The DFT code and BoltzTraP2 26.3.1", "known_error": "We have no test on bands as narrow as its holes', whose masses depend strongly on the functional, and whose real carriers often hop as small polarons, while in our tests the electrons' masses of 12 semiconductors were 8% off HSE06's."}, "notes": ["A carrier's mass is the harmonic mean over directions.", "The distance to the next band is the least at one k-point, among the states within 0.1 eV of the edge.", "Coordinates of k are in the reciprocal axes of the conventional cell.", "The remaining notes are on the crystal's structure and ground state.", "The gap in r²SCAN+rVV10 is typically 20 to 30% too narrow, by our tests."], "values": {"electron_mass_mₑ": 1.8, "electron_masses_by_direction_mₑ": {"at 2° from [10−1]": 1.3, "along b": 1.4, "at 24° from the normal to the bc plane": 6.8}, "electron_density_of_states_mass_mₑ": 2.9, "effective_density_of_conduction_states_at_300_K_per_cm3": 1.3e+20, "conduction_bottom_at": "zone-boundary point k = (0.5, 0.5, −0.5)", "distance_to_the_next_conduction_band_eV": 0.05, "hole_mass_mₑ": 5.8, "hole_masses_by_direction_mₑ": {"at 4° from [10−1]": 3.2, "along b": 7.1, "at 30° from the normal to the bc plane": 16}, "hole_density_of_states_mass_mₑ": 7.4, "effective_density_of_valence_states_at_300_K_per_cm3": 5e+20, "valence_top_at": "zone-boundary point k = (0.5, 0.5, −0.5)", "distance_to_the_next_valence_band_eV": 0.0}, "structure": {"cell": {"a": 9.637, "b": 10.46, "c": 19.058, "beta": 93.27}, "sites": [["Rb", "8f", 0.0319, 0.2501, 0.4748], ["Rb", "8f", 0.1593, 0.0897, 0.8219], ["P", "8f", 0.2382, 0.0065, 0.617], ["Se", "4e", 0, 0.3992, 0.25], ["Se", "8f", 0.0237, 0.4796, 0.8535], ["Se", "8f", 0.1276, 0.1309, 0.1777], ["Se", "8f", 0.1806, 0.2009, 0.6423], ["Se", "8f", 0.2485, 0.4679, 0.9951]], "relaxed_in": "r²SCAN+rVV10", "starting_structure": "a calculated one from the Materials Project"}, "ground_state": {"method": "r²SCAN+rVV10", "program": "dft", "energy_above_hull_meV_per_atom": 0, "magnetic_order": "none"}, "run_times": {"this_property": ["r²SCAN+rVV10 single point with band energies, 5 runs (30 atoms, 16 k-points): from 24 s (bands at 23 k-points) to 4.8 min (bands at 320 k-points) on 16 vCPUs (AMD EPYC), summing to 13 min.", "BoltzTraP2, band interpolation and Boltzmann transport (30 atoms, 12 bands, 411 irreducible k-points): 3 s on 4 vCPUs (AMD EPYC).", "Together these used 3.5 vCPU-hours."]}}